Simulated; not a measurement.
{"formula": "Ba2MnSi2O7", "space_group": "C2/c", "property": "electric field gradients and quadrupole couplings", "method": {"name": "r²SCAN+U (U = 1.7 eV on Mn)", "program": "dft", "known_error": "In our tests on 74 crystals, none a known magnet or with a U, 83 quadrupole couplings lay typically 10% from the measured ones, but small ones can be far off, and in four salts with nearly degenerate d orbitals Fe's Mössbauer splittings were mostly 1.6 to 3 times too large."}, "notes": ["The gradients are for atoms at rest. Vzz is the tensor's principal value of largest size. A coupling is the size of eQVzz/h, for the isotope's tabulated quadrupole moment Q (Stone, IAEA, INDC(NDS)-0833, 2021). A site's number counts its element's sites in the structure's order.", "The gradients are those of the magnetic state, whose order, uneven filling of the orbitals or slight distortion can give a site a gradient or an asymmetry that the structure's symmetry forbids. Where it makes a site's atoms differ, the largest is given. An NQR line leaves out the hyperfine field of that order, which would split it.", "The remaining notes are on the crystal's structure and ground state.", "In our tests on oxides of divalent Mn or Ni, the gap in r²SCAN with a U was mostly too narrow, by up to 1.8 eV.", "r²SCAN+U can choose the wrong magnetic order, or give one to a crystal that really has none."], "caution": "The crystal's structure or ground state is in some doubt; see the notes after the results.", "structure": {"cell": {"a": 8.539, "b": 10.72, "c": 8.626, "beta": 111.48}, "sites": [["Ba", "8f", 0.2255, 0.0419, 0.4739], ["Mn", "4e", 0, 0.7387, 0.25], ["Si", "8f", 0.113, 0.2848, 0.1398], ["O", "4e", 0, 0.3339, 0.25], ["O", "8f", 0.0269, 0.3558, 0.962], ["O", "8f", 0.1113, 0.1348, 0.1329], ["O", "8f", 0.2026, 0.153, 0.7633]], "relaxed_in": "r²SCAN+U (U = 1.7 eV on Mn)", "starting_structure": "a calculated one from the Open Quantum Materials Database"}, "values": {"sites": {"Ba": {"Vzz_1e21_V_per_m2": -7.2, "asymmetry": 0.6, "isotope": "137Ba", "quadrupole_coupling_size_MHz": 41.1, "highest_NQR_line_MHz": 21.7}, "Mn": {"Vzz_1e21_V_per_m2": -4.41, "asymmetry": 0.37, "Vzz_axis": "at 39° to its shortest bond (to O)", "isotope": "55Mn", "quadrupole_coupling_size_MHz": 35.2, "highest_NQR_line_MHz": 10.3}, "Si": {"Vzz_1e21_V_per_m2": 3.37, "asymmetry": 0.64}, "O1": {"Vzz_1e21_V_per_m2": 6.85, "asymmetry": 0.06, "isotope": "17O", "quadrupole_coupling_size_MHz": 4.24, "highest_NQR_line_MHz": 1.27}, "O2": {"Vzz_1e21_V_per_m2": 4.13, "asymmetry": 0.45, "isotope": "17O", "quadrupole_coupling_size_MHz": 2.55, "highest_NQR_line_MHz": 0.739}, "O3": {"Vzz_1e21_V_per_m2": 3.86, "asymmetry": 0.15, "isotope": "17O", "quadrupole_coupling_size_MHz": 2.39, "highest_NQR_line_MHz": 0.714}, "O4": {"Vzz_1e21_V_per_m2": 3.84, "asymmetry": 0.65, "isotope": "17O", "quadrupole_coupling_size_MHz": 2.38, "highest_NQR_line_MHz": 0.667}}}, "ground_state": {"method": "r²SCAN+U", "program": "dft", "energy_above_hull_meV_per_atom": 7, "magnetic_order": "antiferromagnetic"}, "notes_on_the_results": {"notes": ["By Löwdin's projections, Mn's d orbitals hold 5.23 electrons, and dxy + dx²−y² − (dxz + dyz)/2 − dz² is −0.02, with z along the axis of Vzz. These counts move charge from anions to cations, so they compare only between sites with like neighbours, and to about 0.03 electron. A positive imbalance makes Vzz more positive, but uneven p orbitals, which aren't counted, often outweigh it.", "The remaining notes are on the crystal's structure and ground state.", "The crystal lies 7 meV per atom above another structure of this formula, one from OQMD in space group P-42_1m."]}, "run_times": {"this_property": ["r²SCAN+U single point with electric field gradients (24 atoms, 120 k-points, spin-polarised): 44 s on 16 vCPUs (AMD EPYC).", "r²SCAN+U single point (24 atoms, 120 k-points, spin-polarised): 58 s on 16 vCPUs (AMD EPYC).", "Together these used 27 vCPU-minutes."]}}